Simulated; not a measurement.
{"formula": "Sr3Fe2Ge3O12", "space_group": "Ia-3d", "property": "effective masses", "method": {"name": "r²SCAN+U without spin–orbit coupling or phonons, as the bare bands' conductivity masses, averaged over each edge's carriers at 300 K", "program": "The DFT code and BoltzTraP2 26.3.1"}, "notes": ["The distance to the next band is the least at one k-point, among the states within 0.1 eV of the edge.", "The moments are held in their order, which a real crystal may have lost at 300 K. Another order, even of nearly the same energy, can halve or double a heavy mass.", "These masses can depend strongly on the U, and with the same U two codes differed by a quarter in one of our tests. Real carriers in such a crystal may hop as small polarons, which are left out.", "The remaining notes are on the crystal's structure and ground state.", "In our tests on oxides, the gap in r²SCAN with a U missed measured ones by 0.5 eV on average, and was about as often too wide as too narrow.", "r²SCAN+U can choose the wrong magnetic order, or give one to a crystal that really has none."], "caution": "Some of these results are doubtful; see the notes after them.", "values": {"electron_mass_mₑ": 6.3, "electron_density_of_states_mass_mₑ": 3.8, "effective_density_of_conduction_states_at_300_K_per_cm3": 1.9e+20, "distance_to_the_next_conduction_band_of_its_spin_eV": 0.0, "hole_mass_mₑ": 23, "hole_density_of_states_mass_mₑ": 16, "effective_density_of_valence_states_at_300_K_per_cm3": 1.6e+21, "distance_to_the_next_valence_band_of_its_spin_eV": 0.0}, "structure": {"cell": {"a": 12.639}, "sites": [["Sr", "24c", 0.125, 0, 0.25], ["Fe", "16a", 0, 0, 0], ["Ge", "24d", 0.375, 0, 0.25], ["O", "96h", 0.0379, 0.0472, 0.6505]], "relaxed_in": "r²SCAN+U (U = 2.5 eV on Fe)", "starting_structure": "a guess, made by putting other elements into another crystal's structure, and relaxing or resizing it with learned potentials"}, "ground_state": {"method": "r²SCAN+U", "program": "dft", "energy_above_hull_meV_per_atom": 0, "magnetic_order": "antiferromagnetic"}, "notes_on_the_results": {"notes": ["Four bands of one spin meet at the valence top, to within 5 meV.", "The magnetic cell is twice as large as the crystal's primitive cell. That folds the bands, so the next band can be the same one, brought from another wavevector."], "on_the_method": {"known_error": "We have no test on magnets or on bands as narrow as its electrons' and holes', whose masses depend strongly on the functional and the U, and whose real carriers often hop as small polarons."}}, "run_times": {"this_property": ["r²SCAN+U single point with band energies, 14 runs (160 atoms, 32 k-points, spin-polarised): from 3.2 min (bands at 8 k-points) to 47 min (bands at 64 k-points) on 16 vCPUs, summing to 6.9 h.", "BoltzTraP2, band interpolation and Boltzmann transport (160 atoms, 112 bands, 26 irreducible k-points): 8 s on 4 vCPUs (AMD EPYC).", "Together these used 111 vCPU-hours."]}}